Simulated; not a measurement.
{"formula": "BaZrF6", "space_group": "Cmme", "property": "point defect", "of": {"defect": "interstitial Zr"}, "method": {"name": "r²SCAN supercell at one k-point, searched from several starting structures in PBEsol, relaxed in VASP, given its energies by single points in our DFT code, corrected for its size, and set against HSE06's band edges", "program": "VASP 6.6.1 for the supercells' structures, with our DFT code for their energies, our DFT code for the band edges and the permittivity, and pydefect 0.10.1 for the correction", "known_error": "This sort of defect wasn't checked systematically, but donors' levels deeper than 0.1 eV were 0.4 eV from measured ones on average, and anion vacancies' 0.6 eV; formation energies were 0.5 eV off for Schottky and Frenkel pairs, nearly all in halides, and a like calculation of neutral oxygen vacancies was 0.8 eV off. All those tests but the oxygen vacancies' had VASP's energies for the supercells, and not our DFT code's. The cells weren't relaxed again in our DFT code, which would usually change the energies only slightly. A capture's relaxation and emission peak are more sensitive to that."}, "notes": ["Charges from +4 to 0 were calculated, in a supercell of 96 atoms whose images lie 10.9 Å apart. There, at one mean-value k-point, away from Γ, VASP relaxed 14 defect structures with PBEsol, and then, with r²SCAN, the best at each charge that the defect held. A relaxation stops, often at its first step in the second functional, once it is predicted to gain under 4 meV more in the first or 8 meV in the second, and that gain is counted. One that runs out of steps may have up to 50 meV left. The size correction (after Kumagai and Oba) uses a static permittivity of 8.8 to 13.8 by axis.", "The remaining notes are on the crystal's structure and ground state.", "A real form can lie above another if it is made at high pressure or temperature. DFT can also misrank two forms, as r²SCAN puts rutile above anatase, and hcp Co above bcc.", "The gap of a halide in r²SCAN is typically 25 to 35% too narrow, by our tests."], "caution": "Some of these results are doubtful; see the notes after them.", "values": {"host_band_gap_eV": 8.72, "stable_charges": [4, 3, 2, 1, 0], "further_charges_may_be_stable": true, "transition_levels": [{"charges": "+4/+3", "above_valence_band_eV": 5.08, "below_conduction_band_eV": 3.64}, {"charges": "+3/+2", "above_valence_band_eV": 6.62, "below_conduction_band_eV": 2.09}, {"charges": "+2/+1", "above_valence_band_eV": 6.71, "below_conduction_band_eV": 2.01}, {"charges": "+1/0", "above_valence_band_eV": 7.51, "below_conduction_band_eV": 1.21}], "formation_energy_with_fermi_level_at_valence_band_top_eV": {"+4": -21.85, "+3": -16.77, "+2": -10.15, "+1": -3.44, "0": 4.07}, "formation_energy_with_fermi_level_in_mid_gap_eV": -4.41, "growth_for_these_energies": {"favours_the_defect": "most", "chemical_potentials_from_elements_at_0_K_eV": {"Zr": 0.0}, "in_equilibrium_with": ["elemental Zr"]}, "opposite_growth": {"chemical_potentials_from_elements_at_0_K_eV": {"Zr": -15.89}, "in_equilibrium_with": ["F₂ gas at 1000 K and 1 bar", "solid Ba₂ZrF₈ from the Materials Project"], "adds_to_formation_energy_eV": 15.89}, "unpaired_electrons": {"+4": 0, "+3": 1, "+2": 0, "+1": 1, "0": 0}, "capture_of_a_carrier": {"charge_before": 3, "captures": "hole", "zero_phonon_line_eV": 5.08, "relaxation_energy_eV": 1.67, "mean_phonon_energy_meV": 51, "huang_rhys_factor": null, "classical_barrier_to_nonradiative_capture_eV": null, "emission_peak_if_radiative_eV": 3.41, "emission_width_at_300_K_eV": 0.79}}, "structure": {"cell": {"a": 7.626, "b": 11.514, "c": 5.464}, "sites": [["Ba", "4g", 0, 0.25, 0.4377], ["Zr", "4a", 0.25, 0, 0], ["F", "8m", 0, 0.0658, 0.1586], ["F", "16o", 0.1924, 0.1265, 0.7518]], "relaxed_in": "r²SCAN", "starting_structure": "a measured one from the Crystallography Open Database"}, "ground_state": {"method": "r²SCAN", "program": "our DFT code", "energy_above_hull_meV_per_atom": 9, "magnetic_order": "none"}, "notes_on_the_results": {"notes": ["Aligned by the mean electrostatic potential, HSE06's valence-band top lies 1.04 eV below r²SCAN's, and its conduction-band bottom 0.49 eV above r²SCAN's, whose gap is 7.18 eV with the supercell's settings. Unless it is said below, a deep level stays put while those edges move, so its depth changes by that edge's shift.", "The formation energies and levels are from single points in our DFT code with r²SCAN, at the same k-point, on the structures that VASP relaxed: the perfect cell's and the defect's at charges of +4, +3, +2, +1 and 0. The elements' energies are our DFT code's too, as the chemical potentials are. The structures, the spins, the orbitals that decide which states count and the relaxation that follows a capture are VASP's. So are r²SCAN's own gap and band edges above, and the energy by which the perfect crystal traps a carrier, which therefore compares only roughly with the energies here.", "At a charge of +4, it has 8 F at 2.05 to 2.19 Å, and 8 F atoms have moved 0.6 to 0.7 Å off their sites. At a charge of +3, with one unpaired electron and 86% of the atoms' spin on one Zr, it has 8 F at 2.16 to 2.25 Å. At a charge of +2, it has 8 F at 2.18 to 2.30 Å, and 3 F atoms have moved 0.6 to 0.8 Å towards it. At a charge of +1, with one unpaired electron and 81% of the atoms' spin on two Zr, it has 7 F at 2.17 to 2.31 Å, and 2 F atoms have moved 0.8 to 0.9 Å off their sites. At a charge of 0, it has 7 F at 2.17 to 2.43 Å, and one F atom has moved 1.0 Å off its site.", "At a charge of +3 the defect can capture a hole from the valence-band top, which frees 5.08 eV. The atoms then move, by 5.4 amu^½ Å in mass-weighted distance, and give 1.67 eV to phonons, so the emission peaks at 3.41 eV. Of that relaxation, 0.59 eV is the correction for the cell's size, mostly for the ions' polarisation beyond it. The motion and its forces are only those within the cell. By the forces that set off that motion, the phonons' mean energy is 51 meV. That makes the band 0.69 eV wide at half its height in the cold, and 0.79 eV at 300 K. The classical barrier to capture and the Huang–Rhys factor are too sensitive to the small forces that were left on the initial structure to be given. Any error in HSE06's gap passes into these energies. Stiff modes rule the phonons' mean energy, so a Huang–Rhys factor made from it would be a lower bound. This isn't the light of a transition within Zr's own d or f shells, which wasn't calculated. The hole is taken from its band's edge, though by this method it first traps itself in this crystal, by 2.06 eV, which would lower the zero-phonon line by as much. In our tests in GaN, this method's emission peaks were 0.15 to 0.9 eV too low.", "Where Zr has a partly filled d or f shell, its levels are less sure, since r²SCAN misplaces such a shell. No run was made at a negative charge, since the search stops where PBEsol shows no level of the defect's own for more electrons, so such a state isn't ruled out.", "F₂ is taken as no richer than at 1000 K and 1 bar, and all else is at 0 K. With the Fermi level less than 5.59 eV above the valence-band top its energy is below zero, so it would form until it had pushed the Fermi level back.", "The size correction reaches 3.4 eV, so the energy at a charge of +4 and +3 is less sure. The charge +2 is stable by only 0.04 eV, which is within this method's error, so it may not be stable at all. Each charge's spin was chosen at a k-point that splits degenerate levels, and in PBEsol unless another came close there, so a higher one may be the true one. Only its likeliest places were calculated, so a lower one may have been missed. Only the nearest neighbours are listed, so longer bonds may be left out. HSE06 often makes so wide a gap too narrow, by a few tenths of an eV or, in the widest, by over 2 eV, so levels may lie further from one edge or both than is given, and one just inside the true gap may be missed. The edges' error also passes into the formation energies of charged states, and of those with a shallow or localised carrier.", "The remaining notes are on the crystal's structure and ground state.", "The crystal lies 9 meV per atom above another structure of this formula, a measured one (COD 2106543) in space group P2_1/c."]}, "run_times": {"this_property": ["Our DFT code, r²SCAN single point (16 atoms, 48 k-points): 11 s on 4 vCPUs (AMD EPYC).", "Our DFT code, HSE06 single point with band energies (16 atoms, 36 k-points, bands at 3 k-points): 67 s on 16 vCPUs (AMD EPYC).", "Our DFT code, r²SCAN single point with band energies (16 atoms, 90 k-points, bands at 4 k-points): 16 s on 4 vCPUs (AMD EPYC).", "Our DFT code, r²SCAN DFPT Γ-point phonons, permittivity and Born charges with their ground state (16 atoms, 48 k-points, further k-points of its own for the field's response): 29 s on 16 vCPUs (AMD EPYC).", "pydefect, finite-size charge corrections, 16 runs: 2 to 3 s each on 4 vCPUs (AMD EPYC), summing to 42 s.", "Our DFT code, r²SCAN single point, 6 runs (1 k-point): from 33 s (97 atoms, charged cell) to 89 s (97 atoms, spin-polarised, charged cell) on 4 vCPUs (Intel Xeon), summing to 5.5 min.", "Its runs, timed or not, include those on the perfect crystal, and any on an element, but not those behind its hull of competing phases."]}}